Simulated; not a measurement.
{"formula": "LuVO4", "space_group": "I4_1/amd", "property": "elastic stiffness", "method": {"name": "r²SCAN, from the stresses under strains of about 1% with the atoms relaxed, at 0 K", "program": "dft", "known_error": "In our tests of r²SCAN on semiconductors and insulators without moments, the bulk modulus was typically 6% from the measured one (167 crystals), and the shear modulus 4%, mostly too high (57)."}, "notes": ["The constants are the independent ones, in Voigt's notation, with x along a and y in the plane of a and b.", "The first three moduli are a polycrystal's, as Hill's means of Reuss's and Voigt's bounds, and they give the sound speeds and the Debye temperature. The hydrostatic bulk modulus is a single crystal's, in the limit of zero pressure. The minimum conductivity is Cahill's estimate of what vibrations alone would carry in the same solid fully disordered, at high temperature, and isn't the crystal's.", "An elastically stable crystal can still have unstable vibrations.", "The remaining notes are on the crystal's structure and ground state.", "In our tests on thirteen oxides of pentavalent V, the gap in r²SCAN was from 13% narrower than the measured one to 30% wider, and more often wider."], "caution": "Some of these results are doubtful; see the notes after them.", "structure": {"origin_choice": 2, "cell": {"a": 7.017, "c": 6.214}, "sites": [["Lu", "4a", 0, 0.75, 0.125], ["V", "4b", 0, 0.25, 0.375], ["O", "16h", 0, 0.0632, 0.1995]], "relaxed_in": "r²SCAN", "starting_structure": "a measured one from the Crystallography Open Database"}, "values": {"bulk_modulus_GPa": 151, "shear_modulus_GPa": 58.1, "young_modulus_GPa": 154, "poisson_ratio": 0.33, "elastically_stable": true, "elastic_constants_GPa": {"C11": 275, "C12": 56.2, "C13": 95.2, "C33": 326, "C44": 50.2, "C66": 23.7}, "density_g_per_cm3": 6.29, "hydrostatic_bulk_modulus_GPa": 149, "bulk_modulus_bounds_GPa": [149, 152], "shear_modulus_bounds_GPa": [49.3, 66.9], "universal_anisotropy_index": 1.8, "bulk_over_shear_modulus": 2.6, "young_moduli_along_x_y_z_GPa": [244, 244, 272], "linear_compressibilities_along_x_y_z_per_TPa": [2.56, 2.56, 1.57], "longitudinal_sound_speed_km_per_s": 6.02, "transverse_sound_speed_km_per_s": 3.04, "mean_sound_speed_km_per_s": 3.41, "debye_temperature_K": 434, "minimum_lattice_thermal_conductivity_W_per_m_K": 1.2}, "measured": ["The measured bulk modulus is 147 GPa, at room temperature, by x-ray diffraction under pressure (quoted by Errandonea and Garg, arXiv:1805.12418, 2018).", "Crystals usually soften as they warm, so a modulus that is measured at room temperature tends to lie below the true one at 0 K.", "Measured: bulk modulus 147 GPa (powder, high-pressure X-ray diffraction in methanol-ethanol).", "Measured: density 6.23 g/cm³ (zircon type)."], "ground_state": {"method": "r²SCAN", "program": "dft", "energy_above_hull_meV_per_atom": 0, "magnetic_order": "none"}, "notes_on_the_results": {"notes": ["The crystal is so anisotropic that its polycrystal's shear modulus, and what follows from that, is only a rough guide."]}, "run_times": {"this_property": ["r²SCAN relaxation in a fixed cell for the elastic constants, 2 runs (12 atoms, 5×5×5 k-mesh, 6 steps): 26 to 31 s each on 16 vCPUs (AMD EPYC).", "r²SCAN relaxation in a fixed cell for the elastic constants, 2 runs (12 atoms, 5×5×5 k-mesh, 4 steps): 40 to 43 s each on 4 vCPUs (AMD EPYC).", "Together these used 21 vCPU-minutes."]}}